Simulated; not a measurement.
{"formula": "AlNbO4", "space_group": "Pnc2", "property": "spin–orbit splittings at the band edges", "method": {"name": "r²SCAN with spin–orbit coupling", "program": "dft", "known_error": "In our tests on 11 semiconductors with no atom heavier than tellurium, r²SCAN's split-off energies were typically 5% under the measured ones (in Carrier and Wei, arXiv:cond-mat/0403409), while its gaps are usually too narrow, and its spin splittings have had only one test against measurement (Sakano et al., arXiv:1205.3005)."}, "notes": ["The bands, and so the gap, were made self-consistent with spin–orbit coupling, with no atom moved.", "Coordinates of k are in the reciprocal axes of the conventional cell.", "The remaining notes are on the crystal's structure and ground state.", "In a wide-gap oxide of Ti, V, Nb, Ta, Mo or W, the gap in r²SCAN is typically 0 to 15% below the measured edge of absorption, by our tests."], "structure": {"cell": {"a": 4.82, "b": 4.601, "c": 5.459}, "sites": [["Al", "2a", 0, 0, 0], ["Nb", "2b", 0.5, 0, 0.3577], ["O", "4c", 0.1741, 0.2341, 0.2687], ["O", "4c", 0.3172, 0.7161, 0.544]], "relaxed_in": "r²SCAN", "starting_structure": "a guess, made by putting other elements into a known structure and scaling its cell"}, "values": {"r²SCAN_gap_without_the_coupling_eV": 3.55, "r²SCAN_gap_with_the_coupling_eV": 3.53, "valence_top_at": "Γ", "conduction_bottom_at": "near k = (0.33, 0.25, 0.33)", "valence_spin_splitting_meV": 0, "valence_spin_splitting_coefficient_α_eV_Å": "under 0.05", "conduction_spin_splitting_meV": 48}, "ground_state": {"method": "r²SCAN", "program": "dft", "energy_above_hull_meV_per_atom": 40, "magnetic_order": "none"}, "notes_on_the_results": {"notes": ["Without the coupling, neither edge is a threefold level that lies clear of the other bands, so no split-off energy is given.", "Spins at the valence edge: the band's two branches lie within 1 meV of each other. Near Γ they have no splitting that is linear in k, or one with a coefficient under 0.05 eV Å. The fit gives about 0.020, which is too small to be resolved here.", "Spins at the conduction edge: the band's two branches lie 48 meV apart. The edge is a valley away from the k-points at which time reversal makes them meet, so it has no linear coefficient.", "The remaining notes are on the crystal's structure and ground state.", "The crystal lies 40 meV per atom above another structure of this formula, one from the Materials Project in space group C2/m."]}, "run_times": {"this_property": ["r²SCAN+SOC single point with band energies (12 atoms, 96 k-points, with a search for the band edges over many further k-points): 21 s on 16 vCPUs (AMD EPYC)."]}}